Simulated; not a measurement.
{"material": "amorphous Fe₆₄Ni₂₁B₁₅", "nominal_atomic_percent": {"B": 15.0, "Fe": 64.0, "Ni": 21.0}, "how_its_cells_were_made": "The learned potential PET-OMat-S 1.0 cooled 4 melts of about 101 atoms (starting temperature 2600 to 3200 K) at 72 to 88 K/ps, with its pressure corrected to DFT's, to 45% of their starting temperature, and then to 300 K in a few ps. VASP, in r²SCAN at one k-point, with collinear spin from a ferromagnetic start, then relaxed each glass's atoms and volume at 0 K. So fast a quench leaves more disorder than a real glass has, and the composition may really crystallise or unmix.", "cell": "Number 1 of 4. One cell's values scatter about the glass's.", "atoms_in_the_cell": {"B": 16, "Fe": 67, "Ni": 22}, "structure": {"method": "A learned potential's quench, relaxed in r²SCAN by VASP.", "cubic_cell_side_angstrom": 10.406, "positions_angstrom": {"B": [[6.51, 1.77, 9.24], [0.44, 6.37, 5.77], [0.47, 9.09, 7.47], [6.77, 9.04, 9.34], [1.66, 2.0, 9.92], [2.63, 4.49, 4.66], [5.61, 5.62, 0.85], [8.4, 1.54, 6.35], [2.64, 7.42, 9.04], [3.91, 6.96, 3.99], [0.21, 2.99, 1.97], [6.98, 9.8, 4.51], [5.58, 6.68, 3.68], [9.23, 3.37, 8.75], [7.33, 1.56, 2.12], [3.51, 2.45, 6.75]], "Fe": [[4.25, 2.42, 2.39], [4.37, 2.29, 4.87], [1.66, 4.67, 6.85], [7.54, 3.16, 7.49], [5.62, 5.3, 7.87], [4.7, 0.22, 9.45], [7.8, 0.25, 0.11], [10.33, 6.85, 0.9], [7.51, 9.61, 2.49], [10.11, 2.25, 0.04], [5.28, 6.58, 5.74], [1.53, 1.33, 1.65], [3.31, 3.89, 8.73], [1.21, 7.14, 7.45], [4.84, 8.29, 8.19], [6.13, 3.94, 5.69], [8.56, 3.32, 2.39], [7.81, 2.85, 0.02], [0.85, 8.37, 9.57], [2.15, 3.32, 3.06], [2.09, 0.37, 5.98], [1.02, 8.53, 5.53], [0.16, 2.19, 3.97], [0.65, 7.35, 3.44], [6.59, 7.23, 2.03], [4.09, 5.98, 9.73], [9.79, 4.6, 10.38], [2.73, 8.63, 3.64], [7.6, 5.71, 6.4], [9.36, 1.14, 2.01], [8.26, 8.18, 0.26], [7.18, 5.3, 3.66], [0.74, 10.19, 3.71], [5.62, 3.76, 9.84], [3.86, 10.3, 1.77], [5.21, 8.73, 3.63], [2.35, 0.03, 10.16], [8.37, 1.1, 4.19], [9.83, 9.18, 1.94], [7.11, 7.73, 7.67], [4.39, 0.4, 6.77], [5.77, 9.14, 0.83], [7.99, 9.81, 6.28], [10.29, 10.35, 0.01], [3.44, 6.36, 7.49], [6.19, 3.81, 1.77], [0.67, 0.61, 8.3], [7.75, 5.05, 8.99], [9.17, 8.92, 4.33], [1.35, 5.64, 9.22], [9.37, 6.83, 8.99], [0.55, 4.55, 4.76], [9.74, 5.01, 7.31], [7.23, 7.64, 4.71], [2.84, 1.46, 8.28], [5.68, 0.64, 3.42], [1.67, 4.01, 0.69], [4.27, 7.11, 1.85], [4.6, 4.75, 3.77], [10.1, 0.22, 6.11], [8.57, 3.66, 5.07], [1.72, 8.85, 1.51], [6.3, 6.96, 9.88], [10.15, 2.65, 6.65], [8.97, 9.35, 8.5], [3.54, 8.5, 5.87], [10.18, 5.01, 2.55]], "Ni": [[3.56, 2.24, 0.16], [6.55, 2.79, 3.75], [2.43, 6.41, 5.24], [0.86, 3.31, 8.66], [8.76, 7.12, 2.63], [9.21, 6.16, 4.71], [3.9, 4.34, 6.21], [6.47, 1.33, 5.78], [6.58, 0.15, 8.04], [2.38, 5.76, 2.93], [5.78, 9.14, 6.02], [2.01, 2.7, 5.5], [2.58, 9.26, 8.0], [2.23, 6.62, 0.71], [5.24, 2.48, 7.76], [3.9, 4.6, 1.31], [2.83, 0.91, 3.7], [7.79, 5.45, 1.03], [9.35, 7.7, 6.6], [5.8, 1.42, 0.84], [3.65, 8.46, 10.36], [8.73, 1.34, 8.46]]}}, "density": {"method": "The volume that VASP's r²SCAN gave after the learned potential's quench.", "known_error": "Against 31 measured amorphous metals it was 3% high on average, and its root-mean-square error in a change was 9%.", "g_per_cm3": 7.67}}